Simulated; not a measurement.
{"formula": "MoN2F5", "space_group": "Immm", "property": "magnetic ground state among collinear orders", "method": {"name": "r²SCAN+U+rVV10 (U = 2.7 eV on Mo)", "program": "dft", "known_error": "On oxides and halides with a U in our tests, it told rightly whether a magnet has a net moment or is an antiferromagnet in 158 of 184, missed measured ordered moments by 0.3 μB on average, and gave an order to 10 of 11 that really have none. Its competing phases and elements may have used any of our builds. Put on one zero, their energies agreed within 0.13 meV per atom in nine of ten, but about one magnetic run in fifty ended in another state."}, "notes": ["The moments are spins alone, and a site's is that within a sphere whose radius is about 0.4 of its atom's shortest bond. That holds only a third to three quarters of a 4d or 5d ion's spin.", "A U can give moments to a compound with one d electron that really has none, as it does the metal SrVO₃, and VO₂, whose ions really pair."], "caution": "Some of these results are doubtful; see the notes after them.", "structure": {"cell": {"a": 4.015, "b": 7.359, "c": 8.681}, "sites": [["Mo", "2a", 0, 0, 0], ["N", "4h", 0, 0.0743, 0.5], ["F", "2b", 0, 0.5, 0.5], ["F", "8l", 0, 0.1715, 0.1548]], "relaxed_in": "r²SCAN+U+rVV10 (U = 2.7 eV on Mo)", "starting_structure": "a calculated one from the Alexandria database"}, "values": {"magnetic_order": "antiferromagnetic", "kind_of_order_is_decided_in_this_method": true, "net_moment_μB_per_formula_unit": 0.0, "site_moments_μB": {"Mo": [0.5, -0.5]}, "list_of_orders": [{"order": "the ground state's order (spins opposed in all of the Mo–Mo pairs at 4.02 Å, half at 6.03 Å and all at 7.35 Å)", "energy_meV_per_magnetic_atom": -17.8}, {"order": "spins opposed in all of the Mo–Mo pairs at 4.02 Å, half at 6.03 Å and none at 7.35 Å", "energy_meV_per_magnetic_atom": -17.8}, {"order": "parallel spins", "energy_meV_per_magnetic_atom": 0}, {"order": "spins opposed in none of the Mo–Mo pairs at 4.02 Å, half at 6.03 Å and all at 7.35 Å", "energy_meV_per_magnetic_atom": 0.0}]}, "ground_state": {"method": "r²SCAN+U+rVV10", "program": "dft", "energy_above_hull_meV_per_atom": 50}, "notes_on_the_results": {"notes": ["By their coarse meshes of k-points, the list's energies can be several meV off.", "Spins are opposed in all of the Mo–Mo pairs at 4.02 Å. The spins form alternating (110) layers, 3.5 Å apart. The pairs that F bridges at over 140° are Mo–F–Mo at 4.02 Å (180°), all opposed.", "This is the lowest state found from ten collinear starts. The list's distances and energies, per Mo, are from rougher runs with fewer k-points, on the structure relaxed from parallel spins. With the two compared states relaxed and with the full k-points, this state lies 18.1 meV per Mo below parallel spins. The list leaves out further states, from 0.0 up.", "The electrons with a U may settle in several states, and this is the lowest that a search found in this cell.", "The gap in r²SCAN+U+rVV10 may be too narrow, but a U on Mo or W can also open a gap in a crystal that is really a metal."]}}